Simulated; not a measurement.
{"material": "amorphous Hf₇₀Ta₁₆Si₁₄ oxide", "family": "amorphous high-κ oxides", "design": {"base": "Hf", "second": "Si", "second_percent": 14, "third": "Ta", "third_percent": 16, "fourth": null, "fourth_percent": 0, "nitrogen": 0}, "nominal_atomic_percent": {"Hf": 22.73, "O": 67.53, "Si": 4.55, "Ta": 5.19}, "method": "One cell of this glass, which learned potentials quenched from the melt and DFT then relaxed. One cell's values scatter about the glass's. Springs kept the hot anions from pairing. So fast a quench leaves more disorder than a real glass has, and the composition may really crystallise or unmix. VASP then calculated the cells in r²SCAN+rVV10 at one k-point, without spin. A learned potential proposes how the ions follow a strain or a field, and directions in which it slides are pinned. That can leave one cell's modulus a fifth too high. The moduli are Voigt's averages, an upper bound. Neighbours are counted within 1.32 times the cation's usual distance to its three nearest anions, and their means are over the cations. The mean bond length averages each kind of bond's median. The formation energy is from the elements' crystals and molecules, with no correction. The electrons' responses are plain r²SCAN's. The spectrum is of independent electrons on a finer mesh, with the empty bands raised by HSE06's shift. Tauc's line is fitted where α is 30,000 to 200,000 per cm, and no gap is given where it ends well below the cells' lowest transitions. The index is at 633 nm, from ε∞ in a finite field, with that spectrum's dispersion.", "check_against_measurements": {"summary": "Against measurements on dense films and bulk glasses of oxides and oxynitrides, this method's mean error, and its root-mean-square error in a change, were: density 1% low and 5% (45 cases); Young's modulus 18% low and 21% (29 cases); index 1% high and 3% (34 cases); dielectric constant κ 3% low and 37% (76 cases); Tauc gap 13% low and 23% (31 cases, and 1 with no value). Over amorphous materials of all sorts, they were 1% high and 2% for 50 bond lengths, and 1% high and 13% for 53 coordination numbers. No formation energy or thermal conductivity was compared.", "properties": {"density": {"bar": "met", "least_change_taken_as_resolved": "12%"}, "Young's modulus": {"bar": "missed, with an error in a change of 21% (23% among films), against a bar of 11% and 64% for predicting no change", "least_change_taken_as_resolved": "26%"}, "refractive index": {"bar": "missed, with an error in a change of 4.1% among films, against a bar of 3.5% and 19% for predicting no change", "least_change_taken_as_resolved": "7%"}, "dielectric constant κ": {"bar": "missed, with an error in a change of 37% (45% among films), against a bar of 15% and 90% for predicting no change", "least_change_taken_as_resolved": "57%"}, "Tauc gap": {"bar": "missed, with an error in a change of 23%, against a bar of 9% and 39% for predicting no change", "least_change_taken_as_resolved": "26%"}, "mean bond length": {"bar": "missed, with an error in a change of 2.7% among films, against a bar of 2% and 22% for predicting no change", "least_change_taken_as_resolved": "4%"}, "mean coordination number": {"bar": "missed, with an error in a change of 13% (15% among films), against a bar of 10% and 69% for predicting no change", "least_change_taken_as_resolved": "17%"}}}, "atoms_in_the_cell": {"Hf": 22, "O": 67, "Si": 4, "Ta": 6}, "density_g_per_cm3": 8.357, "youngs_modulus_gpa": 142.752, "mean_coordination": 6.125, "mean_bond_length_angstrom": 2.049, "formation_energy_ev_per_atom": -3.475, "static_dielectric_constant": 15.929, "refractive_index": 2.045, "tauc_gap_ev": 4.872, "bulk_modulus_gpa": 124.888, "shear_modulus_gpa": 54.506, "electronic_dielectric_constant": 4.054, "hse06_gap_between_levels_at_gamma_ev": 4.838, "failures": [], "structure_from_the_learned_potential": {"cubic_cell_side_angstrom": 10.761, "positions_angstrom": {"Hf": [[2.526, 7.05, 0.444], [2.557, 9.225, 8.142], [3.771, 10.742, 0.296], [0.688, 3.311, 7.022], [4.629, 1.814, 8.786], [8.271, 6.891, 10.573], [0.987, 5.777, 5.029], [1.434, 3.02, 3.163], [9.412, 9.284, 8.377], [2.874, 5.826, 8.074], [6.345, 7.458, 7.569], [8.626, 9.556, 1.263], [0.484, 4.324, 10.289], [9.276, 1.98, 1.552], [7.861, 1.82, 7.406], [3.843, 5.495, 3.425], [3.929, 8.366, 5.114], [1.408, 10.355, 2.433], [3.471, 3.807, 0.766], [9.233, 5.436, 7.882], [0.302, 0.901, 9.759], [6.248, 3.589, 4.599]], "O": [[2.536, 5.078, 10.045], [4.841, 7.484, 3.182], [9.24, 0.591, 8.414], [2.161, 4.849, 6.472], [1.746, 8.257, 1.905], [5.513, 10.084, 4.569], [6.578, 3.242, 6.578], [6.396, 6.568, 0.937], [4.846, 4.821, 4.997], [1.621, 10.637, 0.351], [1.216, 1.393, 6.676], [0.699, 9.956, 8.664], [0.396, 7.836, 4.363], [8.847, 9.32, 4.757], [1.74, 5.105, 3.284], [0.616, 10.367, 4.781], [8.431, 5.162, 1.503], [4.852, 8.893, 8.269], [7.839, 0.935, 5.578], [2.961, 7.586, 6.92], [0.595, 3.58, 4.986], [10.366, 9.361, 2.4], [7.138, 8.967, 2.755], [2.812, 10.051, 6.232], [3.98, 2.003, 10.679], [3.443, 3.448, 2.776], [2.266, 7.529, 9.279], [7.167, 5.549, 7.177], [0.614, 4.936, 8.334], [3.275, 0.192, 8.953], [8.379, 7.317, 8.399], [1.164, 2.552, 9.002], [6.612, 2.591, 8.936], [5.629, 1.81, 3.871], [4.063, 8.582, 0.52], [7.072, 8.763, 0.196], [10.014, 2.72, 10.602], [7.428, 2.735, 1.165], [9.507, 8.647, 10.254], [8.19, 0.499, 2.687], [0.35, 1.307, 2.563], [4.939, 6.109, 8.33], [5.713, 7.774, 5.824], [4.234, 3.642, 8.051], [5.621, 0.101, 9.924], [2.613, 1.376, 4.461], [10.164, 5.874, 6.269], [7.335, 5.137, 9.686], [2.815, 6.824, 4.581], [10.379, 8.72, 6.713], [3.045, 0.9, 2.026], [5.162, 10.411, 1.899], [10.093, 3.546, 2.591], [8.018, 4.282, 4.046], [0.689, 6.21, 0.968], [9.068, 7.514, 1.611], [5.73, 4.472, 2.528], [5.765, 0.652, 7.48], [10.032, 5.937, 3.501], [7.28, 9.431, 8.051], [3.716, 5.802, 1.392], [9.743, 5.672, 9.907], [9.551, 0.351, 0.376], [9.339, 3.31, 7.424], [1.542, 3.387, 1.054], [5.229, 4.213, 10.436], [3.086, 9.707, 3.691]], "Si": [[1.835, 0.441, 5.57], [5.882, 10.135, 8.499], [9.081, 4.755, 2.956], [10.413, 9.057, 5.163]], "Ta": [[7.423, 10.451, 4.221], [6.663, 4.42, 0.928], [0.032, 7.387, 2.362], [4.331, 0.498, 3.429], [6.059, 4.411, 8.312], [5.701, 8.224, 1.648]]}}, "structure_relaxed_by_dft": {"cubic_cell_side_angstrom": 10.718, "positions_angstrom": {"Hf": [[2.525, 7.012, 0.443], [2.533, 9.146, 8.108], [3.752, 10.713, 0.292], [0.682, 3.312, 6.981], [4.539, 1.812, 8.704], [8.23, 6.862, 10.543], [0.999, 5.767, 5.002], [1.436, 2.988, 3.155], [9.372, 9.25, 8.362], [2.86, 5.758, 8.038], [6.32, 7.437, 7.532], [8.589, 9.532, 1.26], [0.501, 4.319, 10.268], [9.264, 1.966, 1.536], [7.842, 1.831, 7.406], [3.849, 5.463, 3.431], [3.923, 8.339, 5.084], [1.399, 10.301, 2.416], [3.475, 3.782, 0.773], [9.207, 5.429, 7.862], [0.322, 0.909, 9.694], [6.242, 3.56, 4.569]], "O": [[2.543, 5.052, 10.027], [4.822, 7.455, 3.174], [9.214, 0.603, 8.4], [2.156, 4.804, 6.417], [1.731, 8.233, 1.876], [5.445, 10.033, 4.565], [6.556, 3.239, 6.553], [6.37, 6.534, 0.937], [4.834, 4.78, 5.012], [1.624, 10.6, 0.341], [1.184, 1.374, 6.688], [0.68, 9.882, 8.647], [0.384, 7.825, 4.337], [8.779, 9.315, 4.718], [1.761, 5.057, 3.274], [0.591, 10.343, 4.756], [8.401, 5.135, 1.507], [4.807, 8.849, 8.223], [7.839, 0.941, 5.593], [2.944, 7.515, 6.876], [0.567, 3.551, 4.961], [10.312, 9.329, 2.393], [7.095, 8.969, 2.741], [2.78, 9.986, 6.207], [3.955, 1.998, 10.612], [3.467, 3.387, 2.79], [2.245, 7.468, 9.236], [7.146, 5.541, 7.148], [0.645, 4.945, 8.305], [3.222, 0.179, 8.907], [8.347, 7.303, 8.378], [1.207, 2.576, 8.97], [6.536, 2.573, 8.894], [5.75, 1.713, 3.871], [4.043, 8.545, 0.499], [7.028, 8.738, 0.182], [9.989, 2.711, 10.531], [7.405, 2.701, 1.147], [9.474, 8.605, 10.24], [8.181, 0.523, 2.67], [0.346, 1.293, 2.558], [4.924, 6.103, 8.309], [5.706, 7.733, 5.781], [4.173, 3.668, 8.001], [5.575, 0.122, 9.86], [2.612, 1.372, 4.48], [10.145, 5.858, 6.25], [7.324, 5.094, 9.646], [2.798, 6.811, 4.536], [10.315, 8.689, 6.683], [3.015, 0.916, 2.023], [5.124, 10.371, 1.894], [10.082, 3.538, 2.553], [8.019, 4.24, 4.055], [0.692, 6.161, 0.969], [8.998, 7.483, 1.629], [5.725, 4.429, 2.535], [5.675, 0.653, 7.407], [10.015, 5.908, 3.494], [7.241, 9.416, 8.0], [3.707, 5.772, 1.406], [9.711, 5.652, 9.877], [9.556, 0.343, 0.369], [9.298, 3.317, 7.42], [1.553, 3.356, 1.063], [5.204, 4.216, 10.384], [3.059, 9.68, 3.664]], "Si": [[1.804, 0.431, 5.569], [5.83, 10.104, 8.439], [9.064, 4.727, 2.953], [10.334, 9.036, 5.131]], "Ta": [[7.352, 10.472, 4.199], [6.653, 4.388, 0.913], [0.017, 7.359, 2.348], [4.295, 0.523, 3.425], [6.026, 4.402, 8.272], [5.676, 8.202, 1.629]]}}, "run_times": ["melt and quench on the learned potential PET-MAD-S 1.6 (with VASP's single points, to correct its pressure), 6 runs (98 to 102 atoms): 5,696 to 6,839 s each on 4 vCPUs (AMD EPYC).", "r²SCAN+rVV10 relaxation in VASP, 6 runs (98 to 102 atoms): 456 to 976 s each on 16 vCPUs (AMD EPYC).", "r²SCAN response to a field in VASP, 4 runs (98 to 102 atoms): 1,357 to 2,882 s each on 16 vCPUs (AMD EPYC, Intel Xeon).", "r²SCAN+rVV10 force constants in VASP, 4 runs (98 to 102 atoms): 730 to 1,311 s each on 16 vCPUs (AMD EPYC).", "r²SCAN+rVV10 elastic constants in VASP, 6 runs (98 to 102 atoms): 791 to 1,374 s each on 16 vCPUs (AMD EPYC, Intel Xeon).", "HSE06 levels in VASP, 4 runs (98 to 102 atoms): 149 to 263 s each on 16 vCPUs (AMD EPYC, Intel Xeon).", "r²SCAN optical spectrum in VASP, 4 runs (98 to 102 atoms): 424 to 789 s each on 16 vCPUs (AMD EPYC, Intel Xeon)."]}